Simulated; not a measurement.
{"formula": "CaLa2IrO6", "space_group": "P2_1/c", "property": "magnetic ground state among collinear orders", "method": {"name": "r²SCAN", "program": "The DFT code, and the DFT code for spin–orbit coupling, in r²SCAN's locally collinear form", "known_error": "On insulators without a U in our tests, it told rightly whether a magnet has a net moment or is an antiferromagnet in 124 of 135, missed measured ordered moments by 0.4 μB on average, and gave an order to 9 of 22 that really have none. Its competing phases and elements may have used one too. Put on one zero, their energies agreed within 0.13 meV per atom in nine of ten, but about one magnetic run in fifty ended in another state."}, "notes": ["The moments are spins alone, and a site's is that within a sphere whose radius is about 0.4 of its atom's shortest bond. That holds only a third to three quarters of a 4d or 5d ion's spin.", "A label such as O1 counts that element's sites, in the structure's order.", "The values with spin–orbit coupling rest on a further run, with no atom moved and the spins started along c. All the others leave it out.", "The ground state's two gaps alone don't show whether spin–orbit coupling has inverted the bands.", "The magnetic orders were compared without spin–orbit coupling, which is strong on Ir, and can change which is lowest."], "caution": "Some of these results are doubtful; see the notes after them.", "values": {"magnetic_order": "ferromagnetic", "kind_of_order_is_decided_in_this_method": false, "net_moment_μB_per_formula_unit": 1.0, "magnetisation_T": 0.085, "site_moments_μB": {"Ir": 0.49, "O1": 0.07, "O3": 0.06}, "with_spin_orbit": {"sizes_of_spin_moments_μB": {"Ir": 0.1}, "net_spin_moment_μB_per_formula_unit": 0.16}, "without_it_on_the_same_k_points": {"sizes_of_spin_moments_μB": {"Ir": 0.5}, "net_spin_moment_μB_per_formula_unit": 1.0}, "list_of_orders": [{"order": "parallel spins", "energy_meV_per_magnetic_atom": 0}, {"order": "spins opposed in all of the Ir–Ir pairs at 5.69 Å, none at 5.77 Å and none at 5.95 Å", "energy_meV_per_magnetic_atom": 0.8}, {"order": "spins opposed in none of the Ir–Ir pairs at 5.69 Å, half at 5.77 Å and none at 5.95 Å", "energy_meV_per_magnetic_atom": 1.7}, {"order": "spins opposed in none of the Ir–Ir pairs at 5.69 Å, half at 5.77 Å and all at 5.95 Å", "energy_meV_per_magnetic_atom": 1.7}]}, "structure": {"cell": {"a": 5.69, "b": 5.953, "c": 9.878, "beta": 124.78}, "sites": [["Ca", "2a", 0, 0, 0], ["La", "4e", 0.2688, 0.0598, 0.7485], ["Ir", "2d", 0.5, 0, 0.5], ["O", "4e", 0.1587, 0.0372, 0.2676], ["O", "4e", 0.2635, 0.6894, 0.0561], ["O", "4e", 0.3819, 0.2181, 0.0591]], "relaxed_in": "r²SCAN", "starting_structure": "a calculated one from the Alexandria database"}, "ground_state": {"method": "r²SCAN", "program": "The DFT code, and the DFT code for spin–orbit coupling, in r²SCAN's locally collinear form", "energy_above_hull_meV_per_atom": 15}, "notes_on_the_results": {"notes": ["By their coarse meshes of k-points, the list's energies can be several meV off.", "The magnetic order is undecided, since the lowest states are too close to rank with confidence. One of them has opposed spins and no net moment, and the values are for another.", "This is the lowest state found from nine collinear starts. The list's distances and energies, per Ir, are from rougher runs with fewer k-points, on the structure relaxed from parallel spins. With the full k-points, and relaxed only where that promised a gain, the best other state lies 0.8 meV per Ir higher. The gap depends on the order: in r²SCAN and on the same k-points, another state, with opposed spins and no net moment, has a gap that is 0.06 eV wider. The list leaves out further states, from +1.9 up.", "Without a U, the gap in r²SCAN of a compound with moments on an open d shell can be several times too narrow.", "The two runs' gaps are 0.43 eV with the coupling and 0.30 eV without it. The gap with the coupling is given as it stands, so its difference from the ground state's own gap includes the change of PAW data. With the coupling, single spins ended up to 57° from their starting order and axis, so its changes include that.", "With spin–orbit coupling, Ir's spin density can point many ways within each atom, and r²SCAN has no unique form for that. The run with it takes the locally collinear form, which follows the spin's direction at each point. The gap and Ir's spin can depend strongly on that choice, and on the code. The projected form, which is the DFT code's default and takes only the spin along one axis, tends to give narrower gaps, and the multicollinear form wider ones. None is known to be the most accurate.", "The integral of the spin density's size, whatever its direction, is 1.04 μB per formula unit with the coupling and 1.08 without it."]}}